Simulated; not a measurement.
{"formula": "Ti5O9", "space_group": "P-1", "property": "refractive index and optical absorption", "method": {"name": "r²SCAN+U by independent particles, moved to HSE06's gap, without excitons, local fields, phonons or spin–orbit coupling", "program": "dft", "known_error": "We have no test on magnets, and in our tests on 54 other crystals with direct gaps over 1.2 eV, it missed the refractive index measured below the gap by 3% on average."}, "notes": ["In a magnet one shift for all transitions is crude, and those within an ion's own shell, which colour many such crystals, are missing.", "HSE06 can hold up moments and open a false gap in a compound that is really a metal, as many with one d electron or a mixed valence are.", "The onsets share the error of HSE06's gap. In our tests on seven magnetic oxides of Ti or V, HSE06's gap was 0.9 to 2.2 eV wider than the measured one.", "The remaining notes are on the crystal's structure and ground state.", "r²SCAN+U can choose the wrong magnetic order, or give one to a crystal that really has none.", "A U can give moments to a compound with one d electron that really has none, as it does the metal SrVO₃, and VO₂, whose ions really pair."], "structure": {"cell": {"a": 5.636, "b": 7.122, "c": 8.49, "alpha": 69.95, "beta": 75.2, "gamma": 71.5}, "sites": [["Ti", "1a", 0, 0, 0], ["Ti", "1c", 0, 0.5, 0], ["Ti", "2i", 0.269, 0.1769, 0.5775], ["Ti", "2i", 0.2775, 0.6747, 0.5829], ["Ti", "2i", 0.3544, 0.648, 0.2084], ["Ti", "2i", 0.3469, 0.1473, 0.2033], ["O", "2i", 0.0062, 0.6983, 0.7608], ["O", "2i", 0.0672, 0.6974, 0.4148], ["O", "2i", 0.0917, 0.6947, 0.0838], ["O", "2i", 0.2703, 0.9555, 0.1391], ["O", "2i", 0.2908, 0.9893, 0.7904], ["O", "2i", 0.3103, 0.9772, 0.4563], ["O", "2i", 0.3792, 0.3468, 0.9819], ["O", "2i", 0.4053, 0.3487, 0.3248], ["O", "2i", 0.423, 0.3618, 0.6323]], "relaxed_in": "r²SCAN+U (U = 1.4 eV on Ti)", "starting_structure": "a calculated one from the Open Quantum Materials Database"}, "values": {"refractive_index_at_long_wavelengths": 2.67, "electronic_permittivity": 7.18, "refractive_index_at_589_nm": 1.88, "refractive_index_at_589_nm_by_polarisation": {"at 53° from a": 1.05, "at 20° from b": 2.15, "at 52° from a": 2.44}, "birefringence_at_long_wavelengths": 0.552, "birefringence_at_589_nm": 1.39, "abbe_number": null, "onset_of_direct_absorption_at_1_per_μm_eV": 1.35, "onset_above_band_gap_eV": 0.02, "onset_of_direct_absorption_at_10_per_μm_eV": 1.48, "direct_absorption_at_589_nm_per_μm": 19, "efficiency_of_an_ideal_solar_cell_0.5_μm_thick_by_direct_absorption_percent": 32.6}, "ground_state": {"method": "r²SCAN+U", "program": "dft", "energy_above_hull_meV_per_atom": 2, "magnetic_order": "antiferromagnetic"}, "notes_on_the_results": {"notes": ["Every transition is moved up by 0.64 eV, which makes the least direct gap 1.35 eV, as in HSE06. That is also its band gap, to within 0.02 eV.", "The transition across r²SCAN+U's least direct gap is weak: its Kane energy 2|p|²/m is 0.05 eV, as a mean over polarisations. No transition at that point up to 3.0 eV higher has a mean Kane energy of 1 eV.", "The polarisations' onsets lie close together: their spread, from where one reaches 1 per μm to where all do, is 0.07 eV.", "Up to 8 eV, the mean ε₂, smoothed, has peaks of 7.9 at 1.8 eV and 7.0 at 5.7 eV.", "Light of 589 nm lies above the direct gap, so the index there is the real part of a complex one, which we haven't tested and which can change fast with the wavelength. The mean index doesn't rise from 656 nm to 486, where it is 2.63 and 1.97, so it has no Abbe number.", "The mean indices, the absorption, its onsets and the efficiency are from n and k averaged over the three principal polarisations, whose permittivities are the eigenvalues of the complex tensor. The electronic permittivity is the mean of those eigenvalues in the static limit, and so needn't be the mean index squared. At 589 nm the three polarisations have indices of 1.06, 2.15 and 2.43, and coefficients 4πk/λ of 39, 11 and 7.4 per μm. Where the polarisations differ much, a real film or powder can be far from their mean, depending on its grains' size and orientation. Strong transitions at lower photon energies push at least one polarisation's ε₁ near or below zero there. Local fields and those transitions' lifetimes would move and weaken that resonance, so the values at this wavelength are only rough.", "Sunlight (AM1.5G) offers 35.2 mA/cm² above the band gap of 1.33 eV, of which a film 500 nm thick on a mirror, with no reflection at its front, absorbs 34.3. With only the radiative loss of a perfect absorber with that gap, a film's efficiency would be 32.6%."]}, "run_times": {"this_property": ["HSE06 single point with band energies (56 atoms, 16 k-points, bands at 6 k-points, spin-polarised): 3.6 min on 32 vCPUs (AMD EPYC).", "r²SCAN+U single point with independent-particle optics, 2 runs (56 atoms, 70 k-points, spin-polarised): 7.5 min (1 k-point for the optics, 168 empty bands) and 84 min (241 empty bands) on 16 vCPUs (AMD EPYC).", "Together these used 26 vCPU-hours."]}}